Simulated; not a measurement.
{"property": "binding energies and charge levels of a defect pair", "host": "Hf₀.₅Zr₀.₅O₂ in hafnia's polar orthorhombic form, with Hf and Zr in alternate (001) planes", "formula": "HfZrO4", "space_group": "Pc", "defect": "W on a site of Hf next to Y on a site of Hf", "symbol": "W_Hf–Y_Hf", "method": "The defects' values and the gaps are calculated by DFT, and not measured. The main ones are the hybrid HSE06's, with PBE0's and r²SCAN's beside them where those were obtained. The program is the DFT code, a plane-wave PAW code, at 420 eV, with one mean-value k-point in each supercell. In every functional the cell is held at r²SCAN's lattice, and the host's sites and the distances between them are r²SCAN's. At each charge r²SCAN relaxed many starts in the small cell (sites, bonds made or broken, spins and random moves), and the best of those in the main cell. HSE06 then relaxed the best few at the charges that might be stable, with further starts where a carrier might settle on one atom. PBE0, whose gap is wider, relaxed HSE06's lowest states again. Charged cells have Kumagai and Oba's correction (Phys. Rev. B 89, 195205), by our own code, with the static permittivity. Band edges are the perfect crystal's in the same functional, a hybrid's from a coarse mesh plus r²SCAN's change to a fine one, and they aren't shifted to the measured gap. As a check of the size, r²SCAN's lowest structures were relaxed again in the large cell. There is no spin–orbit coupling, dispersion term or vibrational energy. Each run's spin is collinear and fixed. Open shells with no net spin were tried only on dangling bonds in a covalent crystal, or where some moments had turned over by themselves. Holes on separate anions were mostly tried only with parallel spins, so their net spin is undecided.", "known_error": "Against 60 measured levels of pairs, most of them in Si and none a deep one in an oxide, this method's HSE06 missed by 0.09 eV on average and by at most 0.42, so close levels or spins may be in the wrong order, and 14 of the 60 came out metastable or at or beyond a band's edge. Against 18 measured binding energies HSE06 missed by 0.21 eV on average and by at most 0.74, nearly always binding too strongly. Other functionals' values weren't checked against measurements. Levels in wide-gap oxides and nitrides are probably less sure, since they move with the share of exact exchange. The large cell moved about 95% of r²SCAN's levels and bindings by 0.09 eV or less, though it tends to move a layered host's further. Searching 61 defects again, with three times the random moves, found a lower state in HSE06 for 5 of them, by 0.2 to 0.5 eV, and at 7 of 183 stable charges.", "definitions": "The two parts are nearest neighbours of their kinds of site, and an interstitial lies beside its partner or on an atom beside it. A binding energy is the separate parts' energy less the pair's, so it's positive where they attract. At a fixed charge the parts share it in the cheapest way that their counted states allow, which may leave a hole (h⁺) or an electron (e⁻) to the crystal. At a given Fermi level each has its own stable charge, and electrons come and go at that level. A neutral defect is the lowest of its neutral state and its charged ones with their carriers given to the crystal, at the band's edge or self-trapped. Each charge has the lowest sites, shape and spin that were found for it, so a level may join states on unlike sites. Levels are thermodynamic. Stable charges, structures and unlabelled values are HSE06's. A level at or just beyond an edge is of a localised state, and may lie inside the real gap, above all where HSE06's is too narrow. Another functional's values are for the same charges, from its own valence band, and may lie outside its own gap. They're left out where no such state was obtained in it, or its lowest isn't counted. A state isn't counted if a carrier has over 30% of its weight spread on the far half of the atoms, so shallow, hydrogen-like levels are missing, and such a donor or acceptor shows as charged across the gap. Nor is one in which the host breaks down at an extreme charge, by joining its anions with more holes than the parts bring or by further atoms leaving their sites, though most that have a milder charge's shape do count, as do most pairs with v_O at +2. Such states weren't searched in full. A state's energy is its cell's less the perfect cell's, with its electrons exchanged at the valence band's top and no reservoir for its atoms. Its nearest atoms are in Å from its middle. An atom's moment is the spin in its share of the cell, which can be a neighbour's dangling bond's. A small v is a vacancy.", "notes_with_values_in_HSE06_unless_they_name_another_method": ["At charges of +5 and above the search is much less sure in this polar host. In HSE06, like defects in polar HfO₂ and Hf₀.₅Zr₀.₅O₂ differed there by up to 2 eV.", "Some of these results are doubtful; see the notes after them."], "band_gap_eV": {"HSE06": 5.58, "PBE0": 6.35, "r2SCAN": 4.47}, "binding_energies": {"at_fixed_charge": [{"reaction": "W_Hf(+2) + Y_Hf(-1) → W_Hf–Y_Hf(+1)", "binding_eV": {"HSE06": 0.44, "PBE0": 0.44, "r2SCAN": 0.42, "r2SCAN_in_the_large_cell": 0.43}}, {"reaction": "W_Hf(+1) + Y_Hf(-1) → W_Hf–Y_Hf(0)", "binding_eV": {"HSE06": 0.25, "PBE0": 0.25, "r2SCAN": 0.24, "r2SCAN_in_the_large_cell": 0.24}}, {"reaction": "W_Hf(0) + Y_Hf(-1) → W_Hf–Y_Hf(-1)", "binding_eV": {"HSE06": 0.01, "PBE0": 0.01, "r2SCAN": 0.01, "r2SCAN_in_the_large_cell": 0.01}}, {"reaction": "W_Hf(-1) + Y_Hf(-1) → W_Hf–Y_Hf(-2)", "binding_eV": {"HSE06": -0.09, "PBE0": -0.09, "r2SCAN": -0.09, "r2SCAN_in_the_large_cell": -0.1}}, {"reaction": "W_Hf(-3) + Y_Hf(-1) → W_Hf–Y_Hf(-4)", "binding_eV": {"HSE06": -0.23, "PBE0": -0.22, "r2SCAN": -0.2, "r2SCAN_in_the_large_cell": -0.23}}, {"reaction": "W_Hf(-4) + Y_Hf(-1) → W_Hf–Y_Hf(-5)", "binding_eV": {"HSE06": -0.3, "PBE0": -0.3, "r2SCAN": -0.24, "r2SCAN_in_the_large_cell": -0.27}}], "by_fermi_level_in_HSE06": [{"fermi_level": "the host's own trapped hole's", "reaction": "W_Hf(+2) + Y_Hf(+1) + 2 e⁻ → W_Hf–Y_Hf(+1)", "binding_eV": {"HSE06": 0.06}}, {"fermi_level": "mid-gap", "reaction": "W_Hf(+2) + Y_Hf(-1) → W_Hf–Y_Hf(+1)", "binding_eV": {"HSE06": 0.44}}, {"fermi_level": "the conduction band's bottom", "reaction": "W_Hf(-6) + Y_Hf(-1) → W_Hf–Y_Hf(-5) + 2 e⁻", "doubt": "Undecided, since in HSE06 it would move by -0.4 eV with the rearranged states that aren't counted.", "binding_eV": {"HSE06": -0.38}}], "between_neutral_defects_in_HSE06": {"binding_eV": {"HSE06": 3.08}, "with_their_carriers_in_the_crystal": []}}, "stable_charges_in_HSE06": [1, 0, -1, -2, -4, -5], "charge_transition_levels": [{"transition": "(+1/0)", "above_valence_band_eV": {"HSE06": 3.25, "PBE0": 3.63, "r2SCAN": 2.65, "r2SCAN_in_the_large_cell": 2.65}, "below_conduction_band_in_HSE06_eV": 2.33}, {"transition": "(0/-1)", "above_valence_band_eV": {"HSE06": 3.67, "PBE0": 4.05, "r2SCAN": 3.0, "r2SCAN_in_the_large_cell": 3.0}, "below_conduction_band_in_HSE06_eV": 1.92}, {"transition": "(-1/-2)", "above_valence_band_eV": {"HSE06": 4.82, "PBE0": 5.23, "r2SCAN": 4.11, "r2SCAN_in_the_large_cell": 4.13}, "below_conduction_band_in_HSE06_eV": 0.76}, {"transition": "(-2/-4)", "above_valence_band_eV": {"HSE06": 5.09, "PBE0": 5.48, "r2SCAN": 4.19, "r2SCAN_in_the_large_cell": 4.19}, "below_conduction_band_in_HSE06_eV": 0.5}, {"transition": "(-4/-5)", "above_valence_band_eV": {"HSE06": 5.43, "PBE0": 5.83, "r2SCAN": 4.6, "r2SCAN_in_the_large_cell": 4.63}, "below_conduction_band_in_HSE06_eV": 0.15}], "levels_of_metastable_charges_between": [{"transition": "(-2/-3)", "above_valence_band_eV": {"HSE06": 5.17, "r2SCAN": 4.25}, "below_conduction_band_in_HSE06_eV": 0.42}, {"transition": "(-3/-4)", "above_valence_band_eV": {"HSE06": 5.01, "r2SCAN": 4.13}, "below_conduction_band_in_HSE06_eV": 0.57}], "parts_alone": {"W_Hf": {"stable_charges_in_HSE06": [2, 1, 0, -1, -3, -4, -6], "charge_transition_levels": [{"transition": "(+2/+1)", "above_valence_band_eV": {"HSE06": 3.06, "PBE0": 3.44, "r2SCAN": 2.46, "r2SCAN_in_the_large_cell": 2.46}, "below_conduction_band_in_HSE06_eV": 2.53}, {"transition": "(+1/0)", "above_valence_band_eV": {"HSE06": 3.43, "PBE0": 3.82, "r2SCAN": 2.77, "r2SCAN_in_the_large_cell": 2.77}, "below_conduction_band_in_HSE06_eV": 2.15}, {"transition": "(0/-1)", "above_valence_band_eV": {"HSE06": 4.73, "PBE0": 5.13, "r2SCAN": 4.02, "r2SCAN_in_the_large_cell": 4.02}, "below_conduction_band_in_HSE06_eV": 0.86}, {"transition": "(-1/-3)", "above_valence_band_eV": {"HSE06": 5.02, "PBE0": 5.42, "r2SCAN": 4.14, "r2SCAN_in_the_large_cell": 4.13}, "below_conduction_band_in_HSE06_eV": 0.57}, {"transition": "(-3/-4)", "above_valence_band_eV": {"HSE06": 5.36, "PBE0": 5.76, "r2SCAN": 4.55, "r2SCAN_in_the_large_cell": 4.59}, "below_conduction_band_in_HSE06_eV": 0.22}, {"transition": "(-4/-6)", "above_valence_band_eV": {"HSE06": 5.54, "PBE0": 5.96, "r2SCAN": 4.73, "r2SCAN_in_the_large_cell": 4.76}, "below_conduction_band_in_HSE06_eV": 0.04}], "levels_of_metastable_charges_between": [{"transition": "(-1/-2)", "above_valence_band_eV": {"HSE06": 5.04, "PBE0": 5.44, "r2SCAN": 4.15, "r2SCAN_in_the_large_cell": 4.12}, "below_conduction_band_in_HSE06_eV": 0.54}, {"transition": "(-2/-3)", "above_valence_band_eV": {"HSE06": 4.99, "PBE0": 5.39, "r2SCAN": 4.12, "r2SCAN_in_the_large_cell": 4.14}, "below_conduction_band_in_HSE06_eV": 0.59}, {"transition": "(-5/-6)", "above_valence_band_eV": {"HSE06": 5.44, "PBE0": 5.86, "r2SCAN": 4.67, "r2SCAN_in_the_large_cell": 4.71}, "below_conduction_band_in_HSE06_eV": 0.14}]}, "Y_Hf": {"stable_charges_in_HSE06": [1, 0, -1], "charge_transition_levels": [{"transition": "(+1/0)", "above_valence_band_eV": {"HSE06": 0.47, "PBE0": 0.84, "r2SCAN": -0.15, "r2SCAN_in_the_large_cell": -0.12}, "below_conduction_band_in_HSE06_eV": 5.11}, {"transition": "(0/-1)", "above_valence_band_eV": {"HSE06": 0.6, "PBE0": 0.98, "r2SCAN": 0.04, "r2SCAN_in_the_large_cell": 0.05}, "below_conduction_band_in_HSE06_eV": 4.98}]}}, "states": [{"method": "HSE06", "charge": 1, "stable_for_fermi_levels_eV": [0.0, 3.25], "net_spin_μB": 0, "structure": "One W lies on a 7-fold site of Hf, with 7 O at 1.79 to 2.22 Å. One Y lies on a 7-fold site of Hf, with 7 O at 2.15 to 2.42 Å. Those two atoms are 3.84 Å apart.", "energy_eV": {"HSE06": 17209.189}, "of_which_Kumagai_Oba_correction_eV": -0.068, "nearest_atoms": ["W 1.37 -1.35 -0.03", "Y -1.37 1.35 0.03", "O 0.58 0.10 -0.71", "O 2.26 -2.58 -1.22", "O 0.12 -2.27 1.14", "O 1.82 -0.38 1.61", "O 3.06 -0.41 -0.64", "O -2.22 -0.42 -0.84", "O 2.61 -2.65 1.20", "O -2.75 2.44 1.32", "O -0.21 -2.29 -1.27", "O -0.72 0.35 1.95", "O -0.15 2.70 -1.33", "O -0.01 2.76 1.30", "O -2.95 2.43 -1.32"], "next_state_found": {"method": "HSE06", "higher_by_eV": {"HSE06": 0.06}, "net_spin_μB": 0, "structure": "One Y lies on a 7-fold site of Hf, with 7 O at 2.15 to 2.40 Å. One W lies on a 7-fold site of Hf, with 7 O at 1.83 to 2.17 Å. Those two atoms are 3.56 Å apart."}}, {"method": "HSE06", "charge": 0, "stable_for_fermi_levels_eV": [3.25, 3.67], "net_spin_μB": 1, "structure": "One Y lies on a 7-fold site of Hf, with 7 O at 2.15 to 2.36 Å. One W lies on a 7-fold site of Hf, with 7 O at 1.89 to 2.25 Å. Those two atoms are 3.80 Å apart. Its largest moments, in μB, are 0.73 on W.", "energy_eV": {"HSE06": 17212.441}, "of_which_Kumagai_Oba_correction_eV": 0, "nearest_atoms": ["Y -1.36 -1.33 0.02", "W 1.36 1.33 -0.02", "O 0.50 -0.15 -0.82", "O 1.80 0.39 1.65", "O 2.29 2.60 -1.25", "O 3.04 0.37 -0.68", "O 0.00 2.27 1.22", "O -2.27 0.42 -0.83", "O 2.56 2.70 1.22", "O -2.77 -2.43 1.31", "O -0.24 2.31 -1.25", "O -0.75 -0.35 1.96", "O -0.18 -2.74 -1.32", "O -0.03 -2.76 1.30", "O -2.97 -2.43 -1.31"], "next_state_found": {"method": "HSE06", "higher_by_eV": {"HSE06": 0.06}, "net_spin_μB": 1, "structure": "One Y lies on a 7-fold site of Hf, with 7 O at 2.15 to 2.42 Å. One W lies on a 7-fold site of Hf, with 7 O at 1.94 to 2.23 Å. Those two atoms are 3.53 Å apart. Its largest moments, in μB, are 0.74 on W."}}, {"method": "HSE06", "charge": -1, "stable_for_fermi_levels_eV": [3.67, 4.82], "net_spin_μB": 2, "structure": "One Y lies on a 7-fold site of Hf, with 7 O at 2.16 to 2.35 Å. One W lies on a 7-fold site of Hf, with 7 O at 2.03 to 2.29 Å. Those two atoms are 3.50 Å apart. Its largest moments, in μB, are 1.49 on W.", "energy_eV": {"HSE06": 17216.109}, "of_which_Kumagai_Oba_correction_eV": 0.207, "nearest_atoms": ["Y 1.29 1.19 -0.01", "W -1.29 -1.19 0.01", "O -0.79 -2.24 1.68", "O -2.21 -2.84 -0.74", "O -0.34 0.08 -1.31", "O -2.71 -0.24 1.23", "O 0.40 -2.23 -0.77", "O -0.16 0.10 1.29", "O 0.37 2.96 -0.84", "O 3.12 2.23 -0.83", "O 1.89 2.19 1.93", "O -2.89 -0.21 -1.28", "O 2.44 -0.27 -1.34", "O 2.60 -0.23 1.29"], "next_state_found": {"method": "HSE06", "higher_by_eV": {"HSE06": 0.03}, "net_spin_μB": 2, "structure": "One Y lies on a 7-fold site of Hf, with 7 O at 2.16 to 2.38 Å. One W lies on a 7-fold site of Hf, with 7 O at 2.00 to 2.29 Å. Those two atoms are 3.81 Å apart. Its largest moments, in μB, are 1.48 on W and 0.10 on O."}}, {"method": "HSE06", "charge": -2, "stable_for_fermi_levels_eV": [4.82, 5.09], "net_spin_μB": 3, "structure": "One Y lies on a 7-fold site of Hf, with 7 O at 2.16 to 2.37 Å. One W lies 0.33 Å from a 7-fold site of Hf, with 6 O at 2.07 to 2.18 Å. Those two atoms are 3.42 Å apart. Its largest moments, in μB, are 2.16 on W, 0.11 on O, 0.11 on O and 0.10 on O.", "energy_eV": {"HSE06": 17220.932}, "of_which_Kumagai_Oba_correction_eV": 0.552, "nearest_atoms": ["Y 1.18 1.24 -0.10", "W -1.18 -1.24 0.10", "O -0.92 -2.14 1.95", "O 0.38 -2.21 -0.88", "O -0.20 0.19 1.28", "O -2.28 -2.80 -0.83", "O 0.28 3.03 -0.91", "O -0.45 0.12 -1.42", "O -2.78 -0.16 1.12", "O 3.03 2.29 -0.91", "O 1.79 2.26 1.84", "O 2.35 -0.21 -1.43", "O 2.52 -0.17 1.20", "O -3.16 0.03 -1.49"], "next_state_found": {"method": "HSE06", "higher_by_eV": {"HSE06": 0.4}, "net_spin_μB": 1, "structure": "One W lies 0.39 Å from a 7-fold site of Hf, with 6 O at 2.01 to 2.23 Å. One Y lies on a 7-fold site of Hf, with 7 O at 2.15 to 2.39 Å. Those two atoms are 3.91 Å apart. Its largest moments, in μB, are 0.90 on W."}}, {"method": "HSE06", "charge": -3, "stable_for_fermi_levels_eV": null, "net_spin_μB": 2, "structure": "One Y lies on a 7-fold site of Hf, with 7 O at 2.17 to 2.37 Å. One W lies 0.54 Å from a 7-fold site of Hf, with 6 O at 2.07 to 2.34 Å and 1 Zr at 2.90 Å. Those two atoms are 3.34 Å apart. Of the host's other atoms, these have drawn together: Zr–O from 3.23 to 2.67 Å. Its largest moments, in μB, are 1.55 on W.", "energy_eV": {"HSE06": 17226.098}, "of_which_Kumagai_Oba_correction_eV": 0.999}, {"method": "HSE06", "charge": -4, "stable_for_fermi_levels_eV": [5.09, 5.43], "net_spin_μB": 1, "structure": "One W lies 0.72 Å from a 7-fold site of Hf, with 5 O at 2.02 to 2.31 Å and 1 Zr at 2.94 Å. One Y lies on a 7-fold site of Hf, with 7 O at 2.16 to 2.41 Å. Those two atoms are 3.61 Å apart. Of the host's other atoms, these have drawn together: O–Hf from 3.45 to 2.62 Å. Its largest moments, in μB, are 0.82 on W.", "energy_eV": {"HSE06": 17231.107}, "of_which_Kumagai_Oba_correction_eV": 1.538, "nearest_atoms": ["W 1.43 -1.08 0.21", "Y -1.43 1.08 -0.21", "O 0.33 -0.04 -1.13", "O 2.81 -0.52 -1.19", "O 1.47 -0.90 2.27", "O -2.42 -0.67 -1.02", "O 2.36 -2.89 0.99", "O -2.94 2.19 1.04", "O -0.34 2.55 -1.55", "O -1.00 0.20 1.87", "O -0.20 2.56 1.05", "O -0.26 -2.45 0.99", "O -3.10 2.19 -1.55", "O 2.35 -3.07 -1.63", "Zr 3.42 -1.56 2.32"], "next_state_found": {"method": "HSE06", "higher_by_eV": {"HSE06": 0.12}, "net_spin_μB": 1, "structure": "One W lies 0.68 Å from a 7-fold site of Hf, with 6 O at 2.06 to 2.43 Å, 1 Zr at 2.89 Å and 1 Hf at 2.94 Å. One Y lies on a 7-fold site of Hf, with 7 O at 2.17 to 2.35 Å. Those two atoms are 3.45 Å apart. Of the host's other atoms, these have drawn together: O–Hf from 3.45 to 2.80 Å and Zr–O from 3.23 to 2.64 Å. Its largest moments, in μB, are 0.86 on W."}}, {"method": "HSE06", "charge": -5, "stable_for_fermi_levels_eV": [5.43, 5.58], "net_spin_μB": 0, "structure": "One W lies 0.80 Å from a 7-fold site of Hf, with 5 O at 2.02 to 2.44 Å, 1 Hf at 2.84 Å and 1 Zr at 2.93 Å. One Y lies on a 7-fold site of Hf, with 7 O at 2.16 to 2.51 Å. Those two atoms are 3.47 Å apart. Of the host's other atoms, these have drawn together: O–Hf from 3.45 to 2.63 Å.", "energy_eV": {"HSE06": 17236.539}, "of_which_Kumagai_Oba_correction_eV": 2.222, "nearest_atoms": ["W 1.40 -1.00 0.20", "Y -1.40 1.00 -0.20", "O 0.31 -0.10 -1.23", "O 1.43 -0.93 2.23", "O 2.76 -0.52 -1.31", "O -2.46 -0.69 -1.03", "O 2.28 -2.94 0.97", "O -0.38 2.51 -1.57", "O -2.98 2.15 0.99", "O -0.26 2.56 1.03", "O -1.14 0.24 1.99", "O -0.39 -2.46 0.98", "O -3.14 2.16 -1.58", "Hf 3.53 0.87 -0.04", "Zr 3.39 -1.58 2.28", "O 2.30 -3.10 -1.67", "Zr 0.79 1.02 2.26"], "next_state_found": {"method": "HSE06", "higher_by_eV": {"HSE06": 0.2}, "net_spin_μB": 0, "structure": "One W lies 0.73 Å from a 7-fold site of Hf, with 6 O at 2.04 to 2.63 Å and 1 Hf at 2.89 Å. One Y lies on a 7-fold site of Hf, with 7 O at 2.18 to 2.34 Å. Those two atoms are 3.66 Å apart. Of the host's other atoms, these have drawn together: O–Hf from 3.45 to 2.76 Å. Of the host's other atoms, these have drawn apart: Hf–O from 2.25 to 2.93 Å."}}, {"method": "HSE06", "charge": -6, "stable_for_fermi_levels_eV": null, "net_spin_μB": 1, "structure": "One W lies 0.85 Å from a 7-fold site of Hf, with 4 O at 1.99 to 2.16 Å and 2 Zr at 2.61 to 2.66 Å. One Y lies on a 7-fold site of Hf, with 7 O at 2.14 to 2.36 Å. Those two atoms are 3.75 Å apart. Of the host's other atoms, these have drawn together: Hf–O from 3.28 to 2.46 Å and O–Zr from 3.45 to 2.84 Å. Its largest moments, in μB, are 0.55 on W and 0.10 on Zr.", "energy_eV": {"HSE06": 17242.449}, "of_which_Kumagai_Oba_correction_eV": 2.926}, {"method": "HSE06", "charge": -7, "stable_for_fermi_levels_eV": null, "net_spin_μB": 0, "structure": "One W lies 0.83 Å from a 7-fold site of Hf, with 4 O at 2.08 to 2.18 Å and 3 Zr at 2.49 to 2.94 Å. One Y lies on a 7-fold site of Hf, with 7 O at 2.14 to 2.40 Å. Those two atoms are 3.71 Å apart. Of the host's other atoms, these have drawn together: Hf–O from 3.28 to 2.42 Å, O–Zr from 3.45 to 2.62 Å, Zr–O from 3.45 to 2.77 Å and O–Hf from 3.45 to 2.81 Å.", "energy_eV": {"HSE06": 17247.816}, "of_which_Kumagai_Oba_correction_eV": 3.803}, {"method": "HSE06", "charge": -8, "stable_for_fermi_levels_eV": null, "net_spin_μB": 1, "structure": "One Y lies 0.37 Å from a 7-fold site of Hf, with 7 O at 2.24 to 2.82 Å. One W lies 0.87 Å from a 7-fold site of Hf, with 5 O at 2.02 to 2.70 Å, 1 Hf at 2.82 Å and 1 Zr at 2.88 Å. Those two atoms are 3.16 Å apart. Of the host's other atoms, these have drawn together: Zr–O from 3.23 to 2.28 Å, O–Zr from 3.23 to 2.36 Å, Zr–O from 3.23 to 2.35 Å, O–Hf from 3.45 to 2.79 Å and O–Hf from 3.45 to 2.61 Å. Its largest moments, in μB, are 0.80 on W.", "energy_eV": {"HSE06": 17254.31}, "of_which_Kumagai_Oba_correction_eV": 4.75}], "search": {"charges_tried": [-8, -7, -6, -5, -4, -3, -2, -1, 0, 1, 2, 3], "r2SCAN_relaxations_in_the_small_cell": 634, "r2SCAN_relaxations_in_the_main_cell": 78, "HSE06_relaxations": 40}, "host_crystal": {"lattice": "relaxed in r²SCAN", "primitive_cell_Å": ["0.0000 5.0513 0.0000", "-0.0078 0.0000 5.0786", "5.2656 0.0000 -0.0080"], "atoms_Å": ["Hf 0.1747 1.1744 0.0010", "Zr 5.1052 3.8692 2.5347", "Zr 2.4724 1.1821 2.5387", "Hf 2.8075 3.8769 -0.0031", "O 0.6838 2.1651 1.8207", "O 4.5383 2.8609 4.3656", "O 1.9054 2.1904 4.3696", "O 3.3166 2.8862 1.8166", "O 1.2180 4.8622 3.8199", "O 4.0558 0.1906 1.2611", "O 1.4230 4.8608 1.2651", "O 3.8508 0.1891 3.8159"], "static_permittivity_in_r2SCAN_xx_yy_zz": [20.5, 25.8, 24.5], "supercells": {"small": {"atoms": 96, "nearest_image_Å": 10.5}, "main": {"atoms": 144, "nearest_image_Å": 12.5, "matrix": [[-2, 1, -1], [1, -2, -1], [-1, -2, 1]], "k_point": [0.188, 0.187, -0.25]}, "large": {"atoms": 312, "nearest_image_Å": 16}}}, "notes_on_the_results": {"notes_with_values_in_HSE06_unless_they_name_another_method": ["W_Hf–Y_Hf(-4) has more electrons than such parts usually hold, near the conduction band, so some may be the host's own.", "W_Hf–Y_Hf(-5) has more electrons than such parts usually hold, near the conduction band, so some may be the host's own.", "W_Hf–Y_Hf(-5) fits a point charge poorly, so its correction may be off by 0.2 eV, by a rough estimate.", "W_Hf–Y_Hf(+3) has a state in which atoms of the host have joined or left their sites to take the further holes, which isn't counted. It would lie under the less positive charges for a Fermi level below 0.59 eV.", "W_Hf(-3) has more electrons than such parts usually hold, near the conduction band, so some may be the host's own.", "W_Hf(-4) has more electrons than such parts usually hold, near the conduction band, so some may be the host's own.", "W_Hf(-6) has more electrons than such parts usually hold, near the conduction band, so some may be the host's own.", "W_Hf(-6) has a charge correction of 2.5 eV, so its energy is less sure.", "W_Hf(-6) fits a point charge poorly, so its correction may be off by 0.2 eV, by a rough estimate.", "W_Hf(-6) has a state in which atoms of the host have left their sites, which isn't counted, whether the host or a guest holds the further electrons. It would lie under the more positive charges for a Fermi level above 5.34 eV. The state that is given lies 0.41 eV above it.", "As the cell gives it, Y_Hf would also take the charge -5 within 0.5 eV of the conduction band. That isn't counted, as those electrons may be the host's own, and so may those of any level as near to that band.", "Y_Hf(+1) has a state in which atoms of the host have joined or left their sites to take the further holes, which isn't counted. It would lie under the less positive charges for a Fermi level below 0.85 eV. The state that is given lies 0.62 eV above it.", "Y_Hf(+2) has a state in which atoms of the host have joined or left their sites to take the further holes, which isn't counted. It would lie under the less positive charges for a Fermi level below 0.67 eV.", "In HSE06 the host traps a hole by itself, 0.34 eV from the band's edge, so a further one that a defect holds no more than 0.05 eV deeper isn't counted."]}, "run_times": ["search of many r²SCAN relaxations, four at a time, in the small cell, 15 runs (96 atoms): 880 to 4,093 s each on 16 vCPUs (AMD EPYC, Intel Xeon).", "r²SCAN relaxation, in the main cell, 79 runs: 86 to 730 s each on 8 vCPUs (AMD EPYC, Intel Xeon).", "HSE06 band edges, in the primitive cell (12 atoms): 27 s on 32 vCPUs (AMD EPYC).", "r²SCAN band edges, in the primitive cell, 2 runs (12 atoms): 9 to 48 s each on 32 vCPUs (AMD EPYC).", "HSE06 relaxation, in the main cell, 41 runs: 7 to 28 s each on one H100.", "r²SCAN relaxation, in the large cell: 78 s on 32 vCPUs (AMD EPYC).", "r²SCAN relaxation, in the large cell, 8 runs: 7 to 24 s each on one H100.", "PBE0 relaxation, in the main cell, 9 runs: 6 to 11 s each on one H100.", "PBE0 band edges, in the primitive cell (12 atoms): 24 s on 32 vCPUs (AMD EPYC)."]}